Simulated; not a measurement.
{"formula": "CaGe2O5", "space_group": "P-1", "property": "point defect", "of": {"defect": "Fe on Ge's site", "site": ["Ge", "1b", 0, 0, 0.5]}, "method": {"name": "r²SCAN supercell at one k-point, searched from several starting structures in PBEsol, corrected for its size, and set against HSE06's band edges", "program": "VASP 6.6.1, with our DFT code for the band edges and the permittivity, and pydefect 0.10.1 for the correction", "known_error": "Twenty-nine levels of Ti to Cu, nearly all in tetrahedral semiconductors, were 0.2 eV from measured ones on average, but both in gaps of over 3.5 eV were 0.8 too high; formation energies were 0.5 eV off for Schottky and Frenkel pairs, nearly all in halides, and a like calculation of neutral oxygen vacancies was 0.8 eV off."}, "notes": ["Where Fe has a partly filled d or f shell, its levels are less sure, since r²SCAN misplaces such a shell.", "The remaining notes are on the crystal's structure and ground state.", "The gap in r²SCAN is typically 20 to 30% too narrow, by our tests."], "caution": "Some of these results are doubtful; see the notes after them.", "values": {"host_band_gap_eV": 4.62, "stable_charges": [1, 0, -1], "transition_levels": [{"charges": "+1/0", "above_valence_band_eV": 1.27, "below_conduction_band_eV": 3.35}, {"charges": "0/-1", "above_valence_band_eV": 2.32, "below_conduction_band_eV": 2.3}], "formation_energy_with_fermi_level_at_valence_band_top_eV": {"+1": -0.16, "0": 1.1, "-1": 3.43, "-2": 8.23}, "formation_energy_with_fermi_level_in_mid_gap_eV": 1.1, "growth_for_these_energies": {"favours_the_defect": "most", "chemical_potentials_from_elements_at_0_K_eV": {"Fe": -2.71, "Ge": -3.25}, "in_equilibrium_with": ["O₂ gas at 1000 K and 1 bar", "solid GeO₂ from the Materials Project", "solid Ca₃Fe₂Ge₃O₁₂ from the Materials Project"]}, "unpaired_electrons": {"+1": 3, "0": 4, "-1": 5}, "capture_of_a_carrier": {"charge_before": -1, "captures": "hole", "zero_phonon_line_eV": 2.32, "relaxation_energy_eV": 0.9, "mean_phonon_energy_meV": 78, "huang_rhys_factor": 11.6, "classical_barrier_to_nonradiative_capture_eV": 0.56, "emission_peak_if_radiative_eV": 1.42, "emission_width_at_300_K_eV": 0.65}}, "structure": {"cell": {"a": 5.424, "b": 5.536, "c": 6.882, "alpha": 105.19, "beta": 101.96, "gamma": 106.73}, "sites": [["Ca", "2i", 0.3387, 0.6807, 0.2308], ["Ge", "1a", 0, 0, 0], ["Ge", "1b", 0, 0, 0.5], ["Ge", "2i", 0.3113, 0.6807, 0.7421], ["O", "2i", 0.068, 0.9299, 0.2459], ["O", "2i", 0.0787, 0.6851, 0.8849], ["O", "2i", 0.2597, 0.3571, 0.5812], ["O", "2i", 0.3, 0.8867, 0.589], ["O", "2i", 0.3777, 0.2346, 0.0656]], "relaxed_in": "r²SCAN", "starting_structure": "a measured one from the Crystallography Open Database"}, "ground_state": {"method": "r²SCAN", "program": "our DFT code", "energy_above_hull_meV_per_atom": 0, "magnetic_order": "none"}, "notes_on_the_results": {"notes": ["Charges from +2 to −4 were calculated, in a supercell of 80 atoms whose images lie 9.9 Å apart. There, at one mean-value k-point, away from Γ, VASP relaxed 34 defect structures with PBEsol, and then, with r²SCAN, the best at each charge that the defect held. A relaxation stops, often at its first step in the second functional, once it is predicted to gain under 4 meV more in the first or 8 meV in the second, and that gain is counted. One that runs out of steps may have up to 50 meV left. The size correction (after Kumagai and Oba) uses a static permittivity of 10.7 to 12.1 by axis. Of three sites it is on the one that is lowest at a charge of −2, by 0.06 and 1.15 eV in PBEsol. Its other charges were started only there, and on another site its levels may differ.", "Aligned by the mean electrostatic potential, HSE06's valence-band top lies 0.84 eV below r²SCAN's, and its conduction-band bottom 0.33 eV above r²SCAN's, whose gap is 3.46 eV with the supercell's settings. Unless it is said below, a deep level stays put while those edges move, so its depth changes by that edge's shift.", "At a charge of −1, with five unpaired electrons and 85% of the atoms' spin on one Fe, it has 6 O at 1.90 to 2.04 Å, where Ge had 6 O at 1.83 to 1.95 Å. At a charge of 0, with four unpaired electrons and 86% of the atoms' spin on one Fe, it has 6 O at 1.79 to 2.02 Å, where Ge had 6 O at 1.83 to 1.95 Å. At a charge of +1, with three unpaired electrons and 83% of the atoms' spin on one Fe, it has 6 O at 1.78 to 1.91 Å, where Ge had 6 O at 1.83 to 1.95 Å.", "At a charge of −1 the defect can capture a hole from the valence-band top, which frees 2.32 eV. The atoms then move, by 1.6 amu^½ Å in mass-weighted distance, and give 0.90 eV to phonons, so the emission peaks at 1.42 eV. Of that relaxation, 0.36 eV is the correction for the cell's size, mostly for the ions' polarisation beyond it. The motion and its forces are only those within the cell. By the forces that set off that motion, the phonons' mean energy is 78 meV, and so the Huang–Rhys factor is 12. That makes the band 0.62 eV wide at half its height in the cold, and 0.65 eV at 300 K. The two states' parabolas cross 0.56 eV up, which is the classical barrier to capture without light. Any error in HSE06's gap passes into these energies. Stiff modes rule the phonons' mean energy, so the Huang–Rhys factor is a lower bound. This isn't the light of a transition within Fe's own d or f shells, which wasn't calculated. The hole is taken from its band's edge, though by this method it first traps itself in this crystal, by 0.87 eV, which would lower the zero-phonon line by as much. In our tests in GaN, this method's emission peaks were 0.15 to 0.9 eV too low.", "With the Fermi level at the valence-band top, the formation energy is 0.92 eV at a charge of +2. By these runs that charge is never stable, and in a larger cell the defect may not keep it.", "O₂ is taken as no richer than at 1000 K and 1 bar, and all else is at 0 K. With the Fermi level less than 0.16 eV above the valence-band top, or less than 1.19 eV below the conduction-band bottom, its energy is below zero, so it would form until it had pushed the Fermi level back.", "Only the nearest neighbours are listed, so longer bonds may be left out. HSE06 often makes so wide a gap too narrow, by a few tenths of an eV or, in the widest, by over 2 eV, so levels may lie further from one edge or both than is given, and one just inside the true gap may be missed. The edges' error also passes into the formation energies of charged states, and of those with a shallow or localised carrier.", "Another form of this crystal is 2 meV per atom lower, so this one may be unstable to a distortion that this supercell can't hold."]}, "run_times": {"this_property": ["Our DFT code, r²SCAN single point (16 atoms, 60 k-points): 7 s on 4 vCPUs (AMD EPYC).", "Our DFT code, HSE06 single point with band energies (16 atoms, 36 k-points, bands at 1 k-point): 27 s on 16 vCPUs (AMD EPYC).", "Our DFT code, r²SCAN single point with band energies (16 atoms, 120 k-points, bands at 4 k-points): 8 s on 16 vCPUs (AMD EPYC).", "Our DFT code, r²SCAN DFPT Γ-point phonons, permittivity and Born charges with their ground state (16 atoms, 60 k-points, 60-point k-mesh for the density and further k-points of its own for the field's response): 38 s on 16 vCPUs (AMD EPYC).", "pydefect, finite-size charge corrections, 34 runs: 2 to 4 s each on 4 vCPUs, summing to 88 s.", "Its runs, timed or not, include those on the perfect crystal, and any on an element, but not those behind its hull of competing phases."]}}